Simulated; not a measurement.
{"reaction": "SnCl2(NMe3) → SnCl2 + NMe3", "what": "Loss of NMe3 from dichloro(trimethylamine)tin as a neutral molecule, in the gas", "ligands": {"NMe3": "trimethylamine"}, "about": "Each species is calculated as one uncharged molecule in vacuum, in its lowest form found, whatever its form in a real solid, liquid or vapour. Molecules are chosen to fill series, and some have never been made.", "series": ["Loss of NMe3 from MCl2(NMe3) as a neutral molecule, in the gas", "Loss of L from SnCl2L as a neutral molecule, in the gas"], "method": {"program": "The DFT code, in Gaussian basis sets, with all electrons and scalar relativity (X2C).", "structures": "Shapes, conformers and spins were searched with the learned potential OrbMol-v2. The lowest few of each spin were then relaxed in PBE0-D3(BJ), which also gave the harmonic vibrations. That used x2c-TZVPPall on C and H, and the energies' basis on other atoms.", "energies": "Single points on those structures, each with a search for lower electronic states, in x2c-TZVPPall (quadruple zeta from K on) with added diffuse functions, and with no counterpoise correction. Open shells are unrestricted, and so is a singlet where that lowers it. Each species has the spin that is lowest in ωB97M-V, which is the main method. ωB97M(2) is a double hybrid.", "CCSD(T)": "On restricted Hartree–Fock orbitals, in x2c-TZVPPall, plus MP2's change on going to x2c-QZVPPall with added diffuse functions. Hf to Hg instead have cc-pwCVTZ-PP and cc-pwCVQZ-PP, with core potentials. The valence is correlated, with any shells just under it, and the rest is frozen. It isn't extrapolated to a complete basis.", "thermal_terms": "An ideal gas at 1 bar, of rigid rotors with PBE0-D3(BJ)'s unscaled harmonic vibrations. The entropy of modes under about 100 cm⁻¹ is damped by Grimme's formula. Only one conformer counts, so entropies and free energies of floppy molecules are rough. All the methods share these terms, and the spin–orbit shift.", "charges_and_bond_orders": "Intrinsic charges and spin populations come from the DFT code's own form of intrinsic atomic orbitals, and bond orders are Wiberg–Mayer indices in similar orbitals.", "spin_orbit_coupling": "Its shift is that of self-consistent two-component PBE0, in a triple-zeta basis with spin–orbit core potentials on heavy atoms. A light degenerate radical has its first-order lowering instead, and a free F, Cl or Br atom has its hydride's shift plus that lowering (an atom's from the DFT code's built-in PBE atom)."}, "check_against_measurements": "This reaction counts as unchecked, as the check had too few cases like it. On 25 measured binding enthalpies of neutral ligands (mostly CO on transition metals, and amines and ethers on group 13), ωB97M-V is off by a mean of 13 kJ/mol (12%), and misses the marks that were set beforehand.", "check_of_the_search": "Of 139 random reactions that were searched again, with 2.5 times the effort and other random starts, 0 of 263 species and 2 of 32 saddles came out over 4 kJ/mol lower. The largest fall in a barrier was 41 kJ/mol (13%). The reaction enthalpies moved by a mean of 0.1 kJ/mol (0.04%). That leaves out 1 whose repeat hadn't ended.", "products_less_reactants": {"enthalpy_at_298_K_kJ_per_mol": {"ωB97M-V": 111.4, "PBE0-D3(BJ)": 109.3, "r²SCAN-D4": 110.7, "ωB97M(2)": 114.3, "CCSD(T)": 114.8}, "agreement": "The 5 values agree on its sign. They span 6 kJ/mol, or 5% of ωB97M-V's.", "its_parts_kJ_per_mol": {"ωB97M-V electronic energy": 120.4, "spin–orbit shift": -0.2, "PBE0-D3(BJ) zero-point energy": -8.3, "heating to 298 K": -0.4}, "PBE0-D3(BJ)_entropy_at_298_K_J_per_mol_K": 163, "ωB97M-V_Gibbs_energy_at_1_bar_kJ_per_mol": {"298 K": 63, "500 K": 29, "700 K": -4}, "D3(BJ)_dispersion's_part_of_PBE0's_value_kJ_per_mol": 20.9}, "the_broken_bond_in_PBE0-D3(BJ)": {"ligand": "NMe3", "distances_Å": {"Sn–N": 2.4}, "bond_order": 0.41, "relaxed_force_constant_N_per_m": 75, "ligand's_intrinsic_charge_e": 0.24, "ligand's_Bader_charge_e": 0.12, "electronic_energy_to_part_the_unrelaxed_fragments_kJ_per_mol": 125, "their_relaxation_afterwards_kJ_per_mol": {"the rest": -3, "the ligand": -3}}, "ceilings_on_the_rate": {"method": "A rough ceiling, as no path was searched: the equilibrium constant, times the rate at which the two products would rejoin if every collision of hard spheres 5 Å across did so, and at most kT/h. A barrier to rejoining, a change of spin or the need to line up makes the real rate lower, perhaps by powers of ten. It's the forward rate alone, in the high-pressure limit, so a small molecule at a reactor's pressure can be far slower, and a surface far faster. The rates aren't checked against measurements, and an error of 10 kJ/mol changes one 8-fold at 300 °C. The methods share their entropies, whose error can be tenfold too, and isn't in the spread.", "200 °C": {"log10_of_the_rate_per_s": {"ωB97M-V": 6.1, "PBE0-D3(BJ)": 6.3, "r²SCAN-D4": 6.2, "ωB97M(2)": 5.8, "CCSD(T)": 5.7}, "spread_across_methods_in_powers_of_ten": 0.6, "in_ωB97M-V": {"set_by": "the products' parting", "ΔH_kJ_per_mol": 109, "log10_of_the_prefactor_of_exp(−ΔH/RT)_per_s": 18.1}}, "300 °C": {"log10_of_the_rate_per_s": {"ωB97M-V": 8.2, "PBE0-D3(BJ)": 8.4, "r²SCAN-D4": 8.3, "ωB97M(2)": 7.9, "CCSD(T)": 7.9}, "spread_across_methods_in_powers_of_ten": 0.5, "in_ωB97M-V": {"set_by": "the products' parting", "ΔH_kJ_per_mol": 107, "log10_of_the_prefactor_of_exp(−ΔH/RT)_per_s": 18.0}}, "400 °C": {"log10_of_the_rate_per_s": {"ωB97M-V": 9.7, "PBE0-D3(BJ)": 9.8, "r²SCAN-D4": 9.7, "ωB97M(2)": 9.5, "CCSD(T)": 9.4}, "spread_across_methods_in_powers_of_ten": 0.4, "in_ωB97M-V": {"set_by": "the products' parting", "ΔH_kJ_per_mol": 106, "log10_of_the_prefactor_of_exp(−ΔH/RT)_per_s": 17.9}}}, "species": [{"species": "SnCl2(NMe3)", "name": "dichloro(trimethylamine)tin", "formula": "C3H9Cl2NSn", "spin": "singlet", "starts_relaxed": {"by the learned potential": 40, "by DFT, until clearly higher": 1}, "in_PBE0-D3(BJ)": {"bonds_to_the_centre": [{"ligand": "Cl", "count": 2, "distances_Å": {"Sn–Cl": 2.417}, "bond_order": 0.8, "relaxed_force_constant_N_per_m": 153, "ligand's_intrinsic_charge_e": -0.46}, {"ligand": "NMe3", "count": 1, "distances_Å": {"Sn–N": 2.4}, "bond_order": 0.41, "relaxed_force_constant_N_per_m": 75, "ligand's_intrinsic_charge_e": 0.24}], "angles_degrees": {"Cl–Sn–Cl": [99], "Cl–Sn–N": [89]}, "centre's_charge_e": {"intrinsic": 0.68, "Bader": 1.19}, "dipole_moment_D": 6.08, "highest_filled_level_eV": -6.96, "orbital_gap_eV": 5.88, "zero_point_energy_kJ_per_mol": 329.2, "entropy_at_298_K_J_per_mol_K": 430, "strongest_harmonic_infrared_bands_[cm⁻¹,km/mol]": [[306, 80], [323, 43], [847, 54], [1514, 39], [3027, 125]], "atoms_Å": "Sn 0.000 0.000 0.000; Cl 1.919 0.222 -1.451; Cl 1.018 -1.298 1.766; C -1.014 -1.684 -2.451; N -0.536 -2.054 -1.120; C 0.610 -2.959 -1.226; C -1.604 -2.679 -0.340; H -0.208 -1.196 -2.999; H -1.854 -0.993 -2.364; H -1.343 -2.571 -3.004; H 0.314 -3.880 -1.742; H 1.407 -2.467 -1.780; H 0.973 -3.198 -0.228; H -1.952 -3.596 -0.828; H -2.445 -1.990 -0.248; H -1.230 -2.918 0.654"}}, {"species": "SnCl2", "name": "tin dichloride", "formula": "Cl2Sn", "spin": "singlet", "spins_tried": ["singlet", "triplet"], "starts_relaxed": {"by the learned potential": 14, "by DFT, until clearly higher": 6}, "in_PBE0-D3(BJ)": {"bonds_to_the_centre": [{"ligand": "Cl", "count": 2, "distances_Å": {"Sn–Cl": 2.364}, "bond_order": 0.95, "relaxed_force_constant_N_per_m": 193, "ligand's_intrinsic_charge_e": -0.39}], "angles_degrees": {"Cl–Sn–Cl": [98]}, "centre's_charge_e": {"intrinsic": 0.79, "Bader": 1.21}, "dipole_moment_D": 3.18, "highest_filled_level_eV": -8.05, "orbital_gap_eV": 4.89, "zero_point_energy_kJ_per_mol": 4.9, "entropy_at_298_K_J_per_mol_K": 305, "strongest_harmonic_infrared_bands_[cm⁻¹,km/mol]": [[120, 3], [339, 99], [357, 48]], "atoms_Å": "Sn 0.000 0.000 0.000; Cl -2.146 -0.925 0.359; Cl 0.854 -1.678 -1.430"}}, {"species": "NMe3", "name": "trimethylamine", "formula": "C3H9N", "smiles": "CN(C)C", "spin": "singlet"}], "run_times": ["search over shapes, conformers and spins, with the learned potential OrbMol-v2, 3 runs (3 to 16 atoms): 10 to 94 s each on 4 vCPUs (AMD EPYC, Intel Xeon).", "PBE0-D3(BJ) relaxations and vibrations, in the DFT code (16 atoms): 162 s on 8 vCPUs (AMD EPYC).", "single points in four functionals, with PBE0's charges and bond orders, in the DFT code (16 atoms): 176 s on 8 vCPUs (AMD EPYC).", "PBE0-D3(BJ) relaxations and vibrations, in the DFT code, 2 runs (3 to 13 atoms): 19 to 92 s each on 4 vCPUs (AMD EPYC).", "single points in four functionals, with PBE0's charges and bond orders, in the DFT code, 2 runs (3 to 13 atoms): 16 to 40 s each on 4 vCPUs (AMD EPYC).", "PBE0 single points without and with spin–orbit coupling, in the DFT code (16 atoms): 18 s on 8 vCPUs (AMD EPYC).", "CCSD(T) in a triple-zeta basis, and MP2 in a quadruple-zeta one, in the DFT code (16 atoms): 293 s on 16 vCPUs (AMD EPYC).", "PBE0 single points without and with spin–orbit coupling, in the DFT code, 2 runs (3 to 13 atoms): 3 to 5 s each on 4 vCPUs (AMD EPYC).", "CCSD(T) in a triple-zeta basis, and MP2 in a quadruple-zeta one, in the DFT code, 2 runs (3 to 13 atoms): 8 to 22 s each on 8 vCPUs (AMD EPYC).", "PBE0-D3(BJ) single points of the two unrelaxed fragments, in the DFT code (3 atoms): 11 s on 4 vCPUs (AMD EPYC)."]}